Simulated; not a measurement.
{"material": "amorphous Ge₁₁Ga₈Se₈₁", "nominal_atomic_percent": {"Ga": 8.0, "Ge": 11.0, "Se": 81.0}, "how_its_cells_were_made": "A learned potential (a NEP) cooled 6 melts of about 100 atoms (starting temperature 1200 K) at 0.7 K/ps, under 0.3 GPa, and another, PET-MAD, annealed them. VASP, in r²SCAN+rVV10 without spin, then relaxed each glass's atoms and volume at 0 K. The melts were cooled under a load, which was chosen to bring six trial glasses near their measured densities. So fast a quench leaves more disorder than a real glass has, and the composition may really crystallise or unmix.", "cells": 6, "density": {"method": "The volume that VASP's r²SCAN+rVV10 gave after the learned potential's quench.", "known_error": "It was about 4% under the measured density in 32 chalcogenide glasses and films.", "g_per_cm3": 4.26}, "thermal_conductivity": {"method": "Calculated by the harmonic theory of Allen and Feldman, in r²SCAN+rVV10 without spin, by our plane-wave PAW DFT code. That relaxed each cell's atoms again at its volume, to 0.003 eV/Å, and found its force constants by perturbation theory, at 420 eV and Γ. They were interpolated to 4×4×4 wavevectors. The long-ranged forces of the Born charges are left out in every cell, where the filled and empty levels at that k-point, which may be a defect's, lie within 0.5 eV, and the levels there are smeared by 0.05 eV. A mode's diffusivity sums its couplings to the others by the heat flux, and we gave that sum's delta function a Gaussian's standard deviation of 0.36 to 0.38 meV, which is four spacings of the lower half of the modes. The modes have Bose–Einstein statistics, and the structure is frozen at every temperature. Anharmonicity, the long free paths of sound waves, any electrons' heat and a film's interfaces are left out.", "known_error": "It usually reads low, and it failed its check on changes. For about 35 chalcogenide glasses and films at room temperature, it gave a median of about 0.75 of the measured value, and 0.6 to 1.15 for eight in ten. Most bulk selenides read about 0.7, as did Ge₂Sb₂Te₅, the best-measured film, while one laboratory's films and two Te-rich glasses mostly read high. It followed the changes among bulk Ge–Ga–Se glasses, but among like tellurides it did worse than assuming none. Other temperatures are unchecked, and many such glasses soften or crystallise below 600 K.", "numerical_tests": "In tests on about ten chalcogenide cells, another k-point moved the value at 300 K by up to 4%, and the recommended 500 eV by about 1% at most. Leaving out the Born charges' forces lowered it by 2 to 6%. VASP's force constants, with our own sum, gave 7% more in one cell. Twice the atoms moved GeSe₂'s by −1 ± 3%.", "at_300_k_w_per_m_k": 0.137, "its_standard_error_over_the_cells": 0.003, "by_cell_at_300_k_w_per_m_k": {"1": 0.14, "2": 0.142, "3": 0.136, "4": 0.125, "5": 0.132, "6": 0.149}, "thermal_diffusivity_at_300_k_mm2_per_s": 0.106, "by_temperature_w_per_m_k": {"100 K": 0.125, "150 K": 0.132, "200 K": 0.135, "250 K": 0.136, "300 K": 0.137, "400 K": 0.138, "500 K": 0.139, "600 K": 0.139}}, "minimum_thermal_conductivity": {"method": "Cahill and Pohl's formula, for comparison, with the speeds of sound from Voigt's averages of VASP's r²SCAN+rVV10 elastic constants. For those a learned potential proposed how the ions follow a strain.", "known_error": "It reads high. For about 35 chalcogenides, the value at 300 K was a median 1.3 times the measured one, and 1.1 to 2.1 for eight in ten. Such cells' Young's moduli average about 14% under the measured ones, so the speeds are probably a little low.", "longitudinal_and_transverse_speeds_km_per_s": [2.16, 1.2], "at_300_k_w_per_m_k": 0.26, "at_high_temperature_w_per_m_k": 0.26}, "thermodynamics": {"method": "Our harmonic sums over the same r²SCAN+rVV10 modes of our DFT code, at constant volume.", "known_error": "They weren't checked against measurements. They leave out anharmonicity, expansion, the glass transition and the configurational entropy.", "heat_capacity_j_per_g_k": {"100 K": 0.224, "150 K": 0.266, "200 K": 0.287, "250 K": 0.299, "300 K": 0.305, "400 K": 0.312, "500 K": 0.316, "600 K": 0.317}, "vibrational_entropy_at_300_k_j_per_k_and_mole_of_atoms": 41.8, "zero_point_energy_mev_per_atom": 26.5}, "vibrations": {"method": "Our sums over the same harmonic r²SCAN+rVV10 modes and Allen–Feldman diffusivities of our DFT code, with the cells pooled. A participation ratio is 1 where all atoms share a mode's energy equally.", "known_error": "They weren't checked against measurements. In four cells of various glasses, VASP's wavenumbers agreed within about 5 cm⁻¹ (root mean square). So small a cell describes the lowest band poorly, and overstates a localised mode's participation ratio.", "columns": ["per cent of the modes", "their mean diffusivity in mm²/s", "per cent of the conductivity at 300 K", "their mean participation ratio at Γ"], "by_wavenumber_per_cm": {"0 to 20": [3.1, 0.401, 12.3, 0.39], "20 to 40": [9.2, 0.259, 23.7, 0.44], "40 to 60": [11.0, 0.194, 21.2, 0.46], "60 to 80": [10.6, 0.146, 15.3, 0.44], "80 to 100": [10.3, 0.112, 11.4, 0.43], "100 to 120": [9.0, 0.083, 7.3, 0.37], "120 to 140": [5.4, 0.044, 2.3, 0.25], "140 to 160": [1.5, 0.009, 0.1, 0.11], "160 to 180": [2.0, 0.007, 0.1, 0.07], "180 to 200": [4.7, 0.011, 0.5, 0.1], "200 to 220": [3.9, 0.015, 0.6, 0.11], "220 to 240": [5.8, 0.019, 1.0, 0.13], "240 to 260": [7.6, 0.024, 1.6, 0.16], "260 to 280": [8.8, 0.024, 1.9, 0.18], "280 to 300": [4.7, 0.015, 0.6, 0.09], "300 to 320": [2.2, 0.007, 0.1, 0.06], "320 to 340": [0.2, 0.001, 0.0, 0.04]}}, "run_times": ["r²SCAN+rVV10 relaxation, perturbation theory and Allen–Feldman sums in our DFT code, 6 runs (100 atoms): 2,721 to 3,730 s each on 16 vCPUs (AMD EPYC)."]}